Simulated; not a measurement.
{"step": "Co(CO)3(NO)* → Co(CO)3* + NO*", "covered_by": "Al*, 13 in the cell, or 14.3 a nm²", "face": "CoAl(110)", "about": "Part of a network of reactions for the thermal atomic layer deposition of CoAl on itself. The slab was cut from the crystal at rev-vdW-DF2's lattice (a = 2.839 Å), and is 6.2 Å thick, with its lowest 50% of atoms held and Al and Co outermost. It's the face that NiAl and RhAl have lowest in rev-vdW-DF2, and its surface energy is 5% above that of CoAl's own lowest, (210), at the middle of the film's range of chemical potentials. In rev-vdW-DF2's tests of this slab with Cl, CO and an adatom, a finer k-mesh than the energies' moved an energy of adsorption by up to 0.02 eV (0.8%), a wider cell (where the site was the same) by 0.006 eV (0.3%), and more held layers by 0.04 eV (1.9%), where the percentages are of those energies' mean size. The clean slab has no moment in rev-vdW-DF2, but r²SCAN+rVV10 has a magnetic state that is 41 meV an atom lower, which isn't used.", "method": "Plane-wave PAW DFT in our DFT code. rev-vdW-DF2 made the structures and vibrations, from starts that learned potentials proposed, and r²SCAN+rVV10, optB88-vdW and RPBE are single points on those structures. optB88-vdW is close kin to rev-vdW-DF2, so their agreement shows little. RPBE has no dispersion, so it binds large fragments too weakly, to the slab and to each other. A star marks what is adsorbed. Energies are electronic, with no zero-point energy unless they say so. PET-MAD ran with D3 dispersion. The slab is Al32Co32, with its lowest 32 atoms held, in a cell of 0.91 nm² by 25 Å, with a dipole correction. Its k-mesh is 2×2 shifted for structures and 3×3 shifted for energies, which are extrapolated from a Gaussian smearing of 0.2 eV. Each energy had a search for lower electronic states. rev-vdW-DF2's also tested for a magnet, and the other methods have spin only where it found one. In a bond or a structure the slab's atoms are marked (s) and the layer's (l), and z is from the slab's highest atom under the layer alone. Atoms count as bonded within 1.22 times the sum of their covalent radii plus 0.1 Å, and hollows of different stacking aren't told apart. Wavenumbers are with the slab held still, so by the reduced mass the stretch of a bond to one of its atoms is too low, by up to about half where that atom is much the lighter. The layer is held still too, so the stretch of a heavy atom's bond to one of its light atoms can be several times too low. The layer serves as the surface. Its atoms stay near their places in the lowest arrangement found in which all touch the slab, and none of the slab's moves by over about 1.8 Å. Each energy is taken against that layer alone. Whatever the equation names is added to the whole layer. Whether such a layer would form, or last at a process's temperature, isn't tested here. Each reactant and product is at its lowest found, in a cell of its own with the whole layer.", "the_layer_alone_in_rev-vdW-DF2": {"copies_by_their_bonds": {"Al to 2 Al and 2 Co": 8, "Al to 2 Al": 3, "no bond to the slab": 2}, "contacts_of_bonding_length_between_copies": {"Al–Al": 30}}, "search": "The learned potential PET-MAD began 18 scans and 40 guesses with the bonds half made, and refined the lowest. DFT tried 2 of its lowest paths, and a lower one may exist. Moves between sites are taken to be faster than the step.", "known_errors": ["Against 15 barriers of small molecules on Ru, Rh, Ir and NiAl, derived from measurements (three are those of functionals that match molecular beams, one of them RPBE), the mean absolute error was 0.41 eV (46% of the mean size) in rev-vdW-DF2, 0.50 (55%) in r²SCAN+rVV10, 0.35 (39%) in optB88-vdW and 0.16 (18%) in RPBE. On average rev-vdW-DF2 put the 7 from the gas 0.56 eV (77%) too low, the 5 splittings on the surface 0.29 eV (31%) too low and the 3 recombinations 0.28 eV (22%) too high. In rev-vdW-DF2, 29 differences between them of over 0.2 eV (0.87 on average) were 58% off, and 86% had the right sign. So rev-vdW-DF2 missed our pass mark (0.2 eV and 25%, with differences under 50% off and 85% right in sign). RPBE met it. Trends between faces are barely tested. No measured case had a halogen, a precursor or a large ligand, or was on Mo or a silicide.", "In all 26 whole reactions that were checked against tabulated enthalpies (of metal halides, carbonyls and RuO₄), all four methods put the way from the gaseous precursor to the film too far uphill, by a mean 1.6 to 1.9 eV a molecule (47% to 57% of the mean size). Their spread doesn't show this error, and how it's shared among the steps is unknown.", "That check is of clean faces. Among spectators only two values were checked, water's binding among O on Ru and CO's barrier to burning among O on Rh (with 0.44 of a layer, against the measured 0.5), and the mean absolute error was 0.18 eV (20% of the mean size) in rev-vdW-DF2, 0.33 (37%) in r²SCAN+rVV10, 0.18 (21%) in optB88-vdW and 0.27 (30%) in RPBE. These are too few for a pass.", "A lower arrangement may exist. A fragment that is no step's reactant has seldom had such a start.", "Of 161 random states and tops on covered faces, a search twice as long from another seed found one lower by over 0.1 eV for 29 (18%), by 1.12 eV at most, and only a higher one for 25. It found one for 1 of the 2 that had none.", "In 14 random cases with no spin in the narrower cells, VASP's r²SCAN+rVV10 gave the saddles' heights over their two ends within 0.008 eV of this program's on average (1.0% of their mean size), and 0.04 eV at worst."], "outcome": "On the lowest proposed path DFT couldn't converge this step's saddle, so the barrier is only an estimate, which may be too high or too low. The top is no stationary point: DFT relaxed it with its reacting coordinates held where PET-MAD's path was highest, and with springs on any other bond within the adsorbate that was about to part. Its distances from the slab were held too, as a first relaxation slid away from that point or was otherwise unsound. ", "top_above_the_reactants_eV": {"clean": {"rev-vdW-DF2": 0.12, "r²SCAN+rVV10": 0.08, "optB88-vdW": 0.14, "RPBE": 0.07}}, "top_above_the_free_molecule_eV": {"clean": {"rev-vdW-DF2": -2.73, "r²SCAN+rVV10": -3.12, "optB88-vdW": -2.73, "RPBE": -1.03}}, "in_rev-vdW-DF2": {"apart": {"Co(CO)3(NO)*": "Co to 2 Al; N to 2 Al; O to 2 Al"}, "at_the_top": {"bonds_to_the_slab_Å": {"Co1–Al(l)": [2.47, 2.52], "N8–Al(l)": [1.91, 1.92, 2.35], "O9–Al(l)": [1.76]}, "own_bonds_Å": {"Co1–C2": 1.8, "C2–O3": 1.15, "Co1–C4": 1.74, "C4–O5": 1.16, "Co1–C6": 1.8, "C6–O7": 1.15, "N8–O9": 1.49}, "bader_charge_e": "not given, as its basins were doubtful", "work_function_eV": {"the_layer_alone": 4.09, "with_it": 4.74}, "wavenumbers_cm-1": "135i 34 54 70 84 85 105 106 118 156 177 292 325 347 374 446 466 477 490 522 550 572 577 756 1944 1981 2012"}}, "notes": ["The clean face's top is no saddle."], "doubts": ["Some of these results are doubtful; see the notes after them."], "notes_on_the_results": {"doubts": ["Co(CO)3(NO)* moves an atom of the slab or the layer by 1.6 Å, so it doesn't simply lie on the face as that was cut.", "In rev-vdW-DF2 4 of 5 starts of Co(CO)3(NO)* didn't stay as they were. The lowest of those became CoN(CO)3* + O*, 3.53 eV below the given state, which may be short-lived.", "In rev-vdW-DF2 3 of 6 starts of Co(CO)3(NO)* on the clean face didn't stay as they were. The lowest of those became CoN(CO)3* + O*, 1.91 eV below the given state, which may be short-lived.", "The top moves an atom of the slab or the layer by 0.88 Å, so it doesn't simply lie on the face as that was cut.", "The clean face's top had the program's warning on its electronic state: unconfirmed nonmagnetic state."]}, "run_times": ["a search for a fragment's layers with the learned potential PET-MAD (84 atoms): 1,540 s on 16 vCPUs (AMD EPYC).", "anneals by molecular dynamics, and relaxations with a learned potential, and not DFT (77 atoms): 107 s on one shared H100.", "relaxations with a learned potential, and not DFT (77 atoms): 1 s on one shared H100.", "rev-vdW-DF2 relaxation of a slab in our DFT code, 5 runs (77 atoms): 40 to 51 s each on 16 vCPUs (AMD EPYC, Intel Xeon).", "rev-vdW-DF2 single point on a slab in our DFT code, with a search for lower electronic states, 4 runs (77 to 86 atoms): 25 to 481 s each on 16 vCPUs (AMD EPYC).", "a search for a fragment's poses with the learned potential PET-MAD (86 atoms): 1,264 s on 16 vCPUs (AMD EPYC).", "a search for a step's saddles with the learned potential PET-MAD (86 atoms): 1,162 s on 16 vCPUs (AMD EPYC).", "rev-vdW-DF2 search for a saddle and its ends in our DFT code, with the learned potential PET-MAD choosing the steps, 2 runs (86 atoms): 2,150 to 4,271 s each on 16 vCPUs (Intel Xeon).", "r²SCAN+rVV10 single point on a slab in our DFT code, with a search for lower electronic states, 2 runs (77 to 86 atoms): 115 to 183 s each on 16 vCPUs (AMD EPYC, Intel Xeon).", "optB88-vdW single point on a slab in our DFT code, with a search for lower electronic states, 2 runs (77 to 86 atoms): 29 to 50 s each on 16 vCPUs (AMD EPYC, Intel Xeon).", "RPBE single point on a slab in our DFT code, with a search for lower electronic states, 2 runs (77 to 86 atoms): 23 to 29 s each on 16 vCPUs (AMD EPYC).", "rev-vdW-DF2 relaxation of a held top in our DFT code, with the learned potential PET-MAD choosing the steps (86 atoms): 100 s on 16 vCPUs (AMD EPYC).", "rev-vdW-DF2 force constants of an adsorbate by finite differences in our DFT code, 2 runs (86 atoms): 276 to 751 s each on 16 vCPUs (AMD EPYC, Intel Xeon)."]}